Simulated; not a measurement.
{"step": "HfHCl2* → HfHCl* + Cl*", "face": "HfN(100)", "about": "Part of a network of reactions for the thermal atomic layer deposition of HfN on itself. The slab was cut from the crystal at rev-vdW-DF2's lattice (a = 4.529 Å), and is 6.9 Å thick, with its lowest 50% of atoms held and Hf and N outermost. In rev-vdW-DF2 it had the lowest surface energy of 6 endings with the film's own formula, of 6 low-index faces that aren't polar, each in its smallest cell. In rev-vdW-DF2's tests of this slab with Cl, CO and an adatom, a finer k-mesh than the energies' moved an energy of adsorption by up to 0.02 eV (1.1%), a wider cell (where the site was the same) by 0.01 eV (0.6%), and more held layers by 0.07 eV (3.0%), where the percentages are of those energies' mean size. Its low work function can bring the program's warning of density in the vacuum, but 7.5 Å more vacuum moved the energies of NH₃, NH₂ and Br by at most 0.001 eV (0.1% of their binding). Vibrations are taken on a rigid slab, so by the reduced mass the stretch of a bond to one of its N, other than H's, can be a quarter or more too low.", "method": "Plane-wave PAW DFT in our DFT code. rev-vdW-DF2 made the structures and vibrations, from starts that learned potentials proposed, and r²SCAN+rVV10, optB88-vdW and RPBE are single points on those structures. optB88-vdW is close kin to rev-vdW-DF2, so their agreement shows little, and RPBE has no dispersion, so it binds large fragments too weakly. A star marks what is adsorbed. Each fragment is alone in its cell on a clean face, where a film that grows is crowded and rough. Energies are electronic, with no zero-point energy unless they say so. The slab is Hf40N40, with its lowest 40 atoms held, in a cell of 1.03 nm² by 25 Å, with a dipole correction. Its k-mesh is 2×2 shifted for structures and 3×3 for energies, which are extrapolated from a Gaussian smearing of 0.2 eV. Each energy had a search for lower electronic states. rev-vdW-DF2's also tested for a magnet, and the other methods have spin only where it found one. Wavenumbers are with the slab held still, so by the reduced mass the stretch of a bond to one of its atoms is too low, by up to about half where that atom is much the lighter. Reactants and products are each at their lowest found, and apart, from runs that aren't among those timed here. Atoms count as bonded within 1.22 times the sum of their covalent radii plus 0.1 Å, and hollows of different stacking aren't told apart.", "search": "The learned potential PET-MAD began 18 scans and 40 guesses with the bonds half made, and refined the lowest, which it also tried at 24 other places. Another learned potential climbed from 32 copies of the lowest tops. DFT tried 1 of the lowest paths, and a lower one may exist. Moves between sites and conformers are taken to be faster than the step. One calculator jumped between all these structures, which is the likely cause of any warning on its trajectory's energy.", "known_errors": ["Against 15 barriers of small molecules on Ru, Rh, Ir and NiAl, derived from measurements (three are those of functionals that match molecular beams, one of them RPBE), the mean absolute error was 0.41 eV (46% of the mean size) in rev-vdW-DF2, 0.50 (55%) in r²SCAN+rVV10, 0.35 (39%) in optB88-vdW and 0.16 (18%) in RPBE. On average rev-vdW-DF2 put the 7 from the gas 0.56 eV (77%) too low, the 5 splittings on the surface 0.29 eV (31%) too low and the 3 recombinations 0.28 eV (22%) too high. In rev-vdW-DF2, 29 differences between them of over 0.2 eV (0.87 on average) were 58% off, and 86% had the right sign. So rev-vdW-DF2 missed our pass mark (0.2 eV and 25%, with differences under 50% off and 85% right in sign). RPBE met it. Trends between faces are barely tested. No measured case had a halogen, a precursor or a large ligand, or was on Mo or a silicide.", "In all 26 whole reactions that were checked against tabulated enthalpies (of metal halides, carbonyls and RuO₄), all four methods put the way from the gaseous precursor to the film too far uphill, by a mean 1.6 to 1.9 eV a molecule (47% to 57% of the mean size). Their spread doesn't show this error, and how it's shared among the steps is unknown.", "A random 162 steps were searched again on PET-MAD alone, about three times as hard and from another seed. In rev-vdW-DF2 its top was over 0.1 eV lower (about 14% of a typical barrier) in 24, and that much higher in 11. Only 10 of the lower ones were converged saddles that lead to the products, and those were at most 0.5 eV lower.", "As a test of the program alone, VASP made r²SCAN+rVV10 single points on the same structures for 1099 steps of smaller fragments without spin. Its barriers differed from our DFT code's by a mean 0.004 eV (0.6% of their mean size), and by at most 0.03."], "outcome": "The top is a saddle that was converged on DFT's forces, with a negative curvature along its mode. DFT relaxations from its two sides gave the structures before and after it. Those could stop at 0.05 eV/Å, so either may be a shelf and no true minimum.", "top_above_the_reactants_eV": {"rev-vdW-DF2": 0.72, "r²SCAN+rVV10": 0.71, "optB88-vdW": 0.67, "RPBE": 0.69, "range": "0.05 eV, 7% of their mean size (0.05 eV without RPBE)"}, "reaction_energy_eV": {"rev-vdW-DF2": 0.31, "r²SCAN+rVV10": 0.24, "optB88-vdW": 0.24, "RPBE": 0.12, "range": "0.19 eV, 84% of their mean size (0.07 eV without RPBE)", "signs": "agree"}, "rates": {"about": "By transition-state theory, at kT/h over the highest in free energy of the top and the two sides, with no tunnelling, diffusion or count of equivalent paths. Where two fragments meet, a constant is per site, and is to be multiplied by both coverages. The adsorbate's atoms vibrate harmonically on a rigid slab, with imaginary modes and those under 50 cm⁻¹ raised to that, which understates the entropy of what is loosely bound.", "°C": [200, 300, 400], "forward": {"rev-vdW-DF2_zero_point_change_to_the_top_eV": -0.01, "rev-vdW-DF2_prefactor_over_the_top_at_300_°C_per_s": "4.1e+12", "log10_rate_constant_per_s": {"rev-vdW-DF2": [5.0, 6.3, 7.3], "r²SCAN+rVV10": [5.1, 6.4, 7.4], "optB88-vdW": [5.6, 6.9, 7.7], "RPBE": [5.4, 6.7, 7.5], "range": [0.6, 0.6, 0.4], "range_without_RPBE": [0.6, 0.6, 0.4]}}, "backward": {"rev-vdW-DF2_zero_point_change_to_the_top_eV": 0.0, "rev-vdW-DF2_prefactor_over_the_top_at_300_°C_per_s": "1.6e+12", "log10_rate_constant_per_s": {"rev-vdW-DF2": [7.8, 8.6, 9.1], "r²SCAN+rVV10": [7.2, 8.0, 8.7], "optB88-vdW": [7.7, 8.5, 9.0], "RPBE": [6.2, 7.2, 8.0], "range": [1.6, 1.4, 1.1], "range_without_RPBE": [0.6, 0.6, 0.4]}}}, "in_rev-vdW-DF2": {"apart": {"HfHCl2*": "Hf to 4 Hf and 1 N; Cl to 1 Hf (×2); H to 1 Hf", "HfHCl*": "Hf to 4 Hf and 1 N; Cl to 1 Hf; H to 1 Hf", "Cl*": "Cl to 1 Hf"}, "along_the_path": {"before": {"eV_against_the_top_on_the_structures_mesh": -0.45, "parting_Hf1–Cl2_Å": 2.54, "bonded": "Hf to 4 Hf and 1 N; Cl to 1 Hf (×2); H to 1 Hf"}, "top": {"eV_against_the_top_on_the_structures_mesh": 0.0, "parting_Hf1–Cl2_Å": 3.41, "bonded": "Hf to 4 Hf and 1 N; Cl to 2 Hf; Cl to 1 Hf; H to 1 Hf"}, "after": {"eV_against_the_top_on_the_structures_mesh": -0.28, "parting_Hf1–Cl2_Å": 5.07, "bonded": "Hf to 4 Hf and 1 N; Cl to 1 Hf (×2); H to 1 Hf"}}, "at_the_top": {"bonds_to_the_slab_Å": {"Hf1–N(s)": [2.06], "Hf1–Hf(s)": [3.04, 3.08, 3.09, 3.11], "Cl2–Hf(s)": [2.63, 3.04], "Cl3–Hf(s)": [2.67], "H4–Hf(s)": [2.03]}, "own_bonds_Å": {"Hf1–Cl3": 2.48, "Hf1–H4": 1.98}, "bader_charge_e": -0.92, "bader_charges_e": {"Hf1": 1.17, "Cl2": -0.75, "Cl3": -0.73, "H4": -0.62}, "work_function_eV": {"clean": 2.87, "with_it": 3.66}, "d_band_centre_of_the_bonded_atoms_when_clean_eV": 1.44, "largest_move_of_a_slab_atom_Å": 0.19, "wavenumbers_cm-1": "68i 61 80 83 111 154 164 212 277 547 1106 1339", "structure_Å": "Hf1 0.00 0.00 2.02; Cl2 0.69 3.33 2.36; Cl3 2.16 -1.02 2.65; H4 -1.73 0.96 1.96; Hf(s) 1.09 2.14 0.04; Hf(s) 2.11 -0.98 -0.02; Hf(s) -2.03 1.07 -0.04; Hf(s) -0.98 -2.06 0.00; N(s) 0.04 0.05 -0.04; Hf(s) 0.07 5.06 -0.06"}}, "run_times": ["a search for a fragment's poses with the learned potential PET-MAD (84 atoms): 341 s on 16 vCPUs (AMD EPYC).", "a search for a step's saddles with the learned potential PET-MAD (84 atoms): 763 s on 16 vCPUs (AMD EPYC).", "rev-vdW-DF2 search for a saddle and its ends in our DFT code, with the learned potential PET-MAD choosing the steps (84 atoms): 950 s on 16 vCPUs (Intel Xeon).", "rev-vdW-DF2 relaxation of a slab in our DFT code (80 atoms): 41 s on 16 vCPUs (AMD EPYC).", "rev-vdW-DF2 single point on a slab in our DFT code, with a search for lower electronic states, 3 runs (80 to 84 atoms): 50 to 641 s each on 16 vCPUs (AMD EPYC, Intel Xeon).", "r²SCAN+rVV10 single point on a slab in our DFT code, with a search for lower electronic states, 2 runs (80 to 84 atoms): 185 to 190 s each on 16 vCPUs (AMD EPYC).", "optB88-vdW single point on a slab in our DFT code, with a search for lower electronic states, 2 runs (80 to 84 atoms): 68 to 73 s each on 16 vCPUs (AMD EPYC).", "RPBE single point on a slab in our DFT code, with a search for lower electronic states, 2 runs (80 to 84 atoms): 60 to 111 s each on 16 vCPUs (AMD EPYC, Intel Xeon).", "searches for saddles and their ends with a learned potential, and not DFT (84 atoms): 14 s on one shared H100.", "rev-vdW-DF2 force constants of an adsorbate by finite differences in our DFT code (84 atoms): 582 s on 16 vCPUs (AMD EPYC)."]}